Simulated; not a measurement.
{"formula": "SbP5O15", "space_group": "P2_1/m", "property": "effective masses", "method": {"name": "r²SCAN+rVV10 without spin–orbit coupling or phonons, as the bare bands' conductivity masses, averaged over each edge's carriers at 300 K", "program": "The DFT code and BoltzTraP2 26.3.1"}, "notes": ["The layers lie in the ab plane.", "A carrier's mass is the harmonic mean over directions.", "The distance to the next band is the least at one k-point, among the states within 0.1 eV of the edge.", "A density-of-states mass gives the effective density of states at 300 K, and can lie under the conductivity mass where a band isn't parabolic.", "Values are capped at 50 mₑ. A heavier mass is only rough, and the interpolation's noise can make it far too light.", "Coordinates of k are in the reciprocal axes of the conventional cell.", "The remaining notes are on the crystal's structure and ground state.", "The gap in r²SCAN+rVV10 is typically 20 to 30% too narrow, by our tests."], "caution": "Some of these results are doubtful; see the notes after them.", "structure": {"cell": {"a": 5.253, "b": 13.673, "c": 7.707, "beta": 102.22}, "sites": [["Sb", "2a", 0, 0, 0], ["P", "2e", 0.1876, 0.25, 0.4281], ["P", "4f", 0.1755, 0.082, 0.6611], ["P", "4f", 0.4907, 0.1416, 0.0107], ["O", "2e", 0.0494, 0.25, 0.2421], ["O", "2e", 0.4703, 0.25, 0.494], ["O", "2e", 0.5024, 0.25, 0.0783], ["O", "4f", 0.0407, 0.5635, 0.2271], ["O", "4f", 0.0543, 0.1614, 0.5297], ["O", "4f", 0.2368, 0.601, 0.9392], ["O", "4f", 0.2974, 0.5038, 0.6049], ["O", "4f", 0.3038, 0.0848, 0.0991], ["O", "4f", 0.3925, 0.1461, 0.8085]], "relaxed_in": "r²SCAN+rVV10", "starting_structure": "a calculated one from the Alexandria database"}, "values": {"electron_mass_mₑ": 0.89, "electron_masses_by_direction_mₑ": {"along a": 0.54, "along b": 0.69, "normal to the ab plane": 16}, "electron_mass_within_layers_mₑ": 0.6, "electron_density_of_states_mass_mₑ": 1.4, "effective_density_of_conduction_states_at_300_K_per_cm3": 4.1e+19, "conduction_bottom_at": "Γ", "distance_to_the_next_conduction_band_eV": 0.37, "hole_mass_mₑ": "over 50", "hole_masses_by_direction_mₑ": {"along a": 29, "along b": "over 50", "normal to the ab plane": "over 50"}, "hole_mass_within_layers_mₑ": "over 50", "hole_density_of_states_mass_mₑ": 24, "effective_density_of_valence_states_at_300_K_per_cm3": 2.9e+21, "valence_top_at": "zone-boundary point k = (0.5, 0, 0)", "distance_to_the_next_valence_band_eV": 0.0}, "ground_state": {"method": "r²SCAN+rVV10", "program": "dft", "energy_above_hull_meV_per_atom": 96, "magnetic_order": "none"}, "notes_on_the_results": {"notes": ["Holes, whose edge lies at the zone-boundary point k = (0.5, 0, 0): 28.6 mₑ along a, 210 along b and 730 normal to the ab plane, with a harmonic mean of 73. Within the layers the mass runs from 28.6 mₑ along a to 210 along b, with a harmonic mean of 50, or 36.4 with the heavier counted as 50. Their density-of-states mass, with all bands and valleys, is 23.6 mₑ. At the edge's own wavevector, the next band lies 0.02 eV lower. Among the states within 0.1 eV of the edge, that vertical distance falls to zero.", "The gap of these bands, 1.61 eV, is well under HSE06's with spin–orbit coupling, 2.72, so their edges may be other states than the real ones, or have other shapes.", "The remaining notes are on the crystal's structure and ground state.", "The crystal's relaxation moved far from the starting structure."], "on_the_method": {"known_error": "We have no test on bands as narrow as its holes', whose masses depend strongly on the functional, and whose real carriers often hop as small polarons."}}, "run_times": {"this_property": ["r²SCAN+rVV10 single point with band energies, 7 runs (42 atoms, 24 k-points): from 12 s (bands at 1 k-point) to 2.6 min (bands at 258 k-points) on 16 vCPUs (Intel Xeon), summing to 9.1 min.", "BoltzTraP2, band interpolation and Boltzmann transport (42 atoms, 6 bands, 418 irreducible k-points): 11 s on 4 vCPUs (AMD EPYC).", "Together these used 2.4 vCPU-hours."]}}